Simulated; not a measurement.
{"formula": "Cu2Pt(NH3)2(CN)6", "space_group": "P-3m1", "property": "Bader charges", "method": {"name": "r²SCAN+rVV10, with Bader's analysis of the density", "program": "our DFT code", "known_error": "In our tests on over 100 crystals, our DFT code's and VASP's mean charges of an element differed by 0.01 e in the median, and by about 0.3 e at most, in perchlorates, where our DFT code's match a calculation with all the electrons."}, "notes": ["Sites are numbered by element in the order of the structure's list, and are given only where an element's atoms differ by 0.05 e or more.", "A Bader charge is not an oxidation state: in a salt it's usually smaller, and in an alloy it also counts how the atoms share the space.", "Our own script averages the atoms' charges, and gives any maximum of the density on a bond between two like atoms of a non-metal or metalloid to those atoms.", "The values leave out spin–orbit coupling.", "The remaining notes are on the crystal's structure and ground state.", "The gap in r²SCAN+rVV10 is typically 20 to 30% too narrow, by our tests."], "caution": "The crystal's structure or ground state is in some doubt; see the notes after the results.", "structure": {"cell": {"a": 7.713, "c": 5.727}, "sites": [["Cu", "2d", "1/3", "2/3", 0.4195], ["Pt", "1a", 0, 0, 0], ["C", "6i", 0.1242, 0.8758, 0.1979], ["N", "2d", "1/3", "2/3", 0.7777], ["N", "6i", 0.1992, 0.8008, 0.2988], ["H", "6i", 0.4035, 0.5965, 0.8458]], "relaxed_in": "r²SCAN+rVV10", "starting_structure": "a calculated one from the Materials Cloud three-dimensional crystals database, as copied in the data set Massive Atomic Diversity"}, "values": {"mean_charges_e": {"Cu": 0.88, "Pt": 1.07, "C": 0.88, "N": -1.32, "H": 0.41}, "charges_of_unlike_sites_e": {"N1": -1.11, "N2": -1.39}, "mean_basin_volumes_Å3": {"Cu": 13.6, "Pt": 14.3, "C": 11.4, "N": 19.5, "H": 4.8}}, "ground_state": {"method": "r²SCAN+rVV10", "program": "our DFT code", "energy_above_hull_meV_per_atom": 263, "magnetic_order": "none"}, "notes_on_the_results": {"notes": ["The remaining notes are on the crystal's structure and ground state.", "The crystal's relaxation moved far from the starting structure."]}, "run_times": {"this_property": ["Our DFT code, r²SCAN+rVV10 single point with Bader charges (23 atoms, 175 k-points): 16 s on 16 vCPUs (AMD EPYC)."]}}